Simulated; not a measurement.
{"formula": "Bi3TaO7", "space_group": "P-1", "property": "refractive index and optical absorption", "method": {"name": "r²SCAN with spin–orbit coupling, by independent particles, with the shift that would give HSE06's gap without the coupling, and without excitons, local fields or phonons", "program": "dft", "known_error": "In our tests it missed 15 measured gaps of compounds of Tl, Pb or Bi by 0.4 eV on average, mostly too low, and eight refractive indices were 4% too high."}, "notes": ["Each transition is smeared by 0.1 eV, which limits how well an onset is placed.", "The onsets share the error of HSE06's gap. In our tests on 25 oxides of early transition metals to which it gave 2 to 4 eV, HSE06 missed the measured gap, mostly an edge of absorption, by 0.4 eV on average, and was usually too wide.", "The remaining notes are on the crystal's structure and ground state.", "With spin–orbit coupling a gap in r²SCAN is usually too narrow, so it needn't be nearer the real one than the gap without."], "caution": "The crystal's structure or ground state is in some doubt; see the notes after the results.", "values": {"refractive_index_at_long_wavelengths": 2.39, "electronic_permittivity": 5.71, "refractive_index_at_589_nm": 2.51, "refractive_index_at_589_nm_by_polarisation": {"at 41° from a": 2.48, "at 43° from c": 2.51, "at 27° from b": 2.53}, "birefringence_at_long_wavelengths": 0.032, "birefringence_at_589_nm": 0.042, "abbe_number": 16, "onset_of_direct_absorption_at_1_per_μm_eV": 3.54, "onset_above_band_gap_eV": 0.17, "onset_of_direct_absorption_at_10_per_μm_eV": 3.92, "direct_absorption_at_589_nm_per_μm": 0, "efficiency_of_an_ideal_solar_cell_0.5_μm_thick_by_direct_absorption_percent": 1.2}, "structure": {"cell": {"a": 6.668, "b": 6.979, "c": 7.626, "alpha": 73.2, "beta": 88.99, "gamma": 75.71}, "sites": [["Bi", "2i", 0.2596, 0.4903, 0.3798], ["Bi", "2i", 0.267, 0.5361, 0.8718], ["Bi", "2i", 0.4866, 0.0135, 0.7562], ["Ta", "1a", 0, 0, 0], ["Ta", "1b", 0, 0, 0.5], ["O", "2i", 0.0894, 0.9333, 0.7672], ["O", "2i", 0.1055, 0.6987, 0.1249], ["O", "2i", 0.1008, 0.6979, 0.5294], ["O", "2i", 0.2748, 0.0418, 0.4347], ["O", "2i", 0.2743, 0.0522, 0.0319], ["O", "2i", 0.4734, 0.3346, 0.1298], ["O", "2i", 0.4743, 0.3807, 0.689]], "relaxed_in": "r²SCAN", "starting_structure": "a guess, made by putting other elements into another crystal's structure, and relaxing or resizing it with learned potentials"}, "ground_state": {"method": "r²SCAN", "program": "dft", "energy_above_hull_meV_per_atom": 0, "magnetic_order": "none"}, "notes_on_the_results": {"notes": ["Every transition is moved up by 0.69 eV, which without the coupling would make the least direct gap 3.93 eV, as in HSE06. The coupling narrows r²SCAN's least direct gap by 0.51 eV, to 2.73 eV, which the shift makes 3.42 eV. It narrows r²SCAN's band gap by 0.36 eV, and the same change turns the 3.73 eV in HSE06 into 3.37 eV.", "Some polarisation reaches 1 per μm at 3.50 eV, and at 3.59 eV all of them do, a spread of 0.10 eV. The first polarisation lies at 12° from b and the last at 33° from c, 83° apart.", "Up to 10 eV, the mean ε₂, smoothed, has a peak of 8.1 at 5.8 eV.", "Without the coupling, by the same functional and shift, absorption would reach 1 per μm at 4.00 eV, which is 0.27 eV above its band gap of 3.73 eV; the spread between polarisations would be 0.10 eV; the index at 589 nm would be 2.43; the Abbe number would be 19.4; a film's efficiency would be 0.0%.", "The remaining notes are on the crystal's structure and ground state.", "Learned potentials relaxed some other structures of this formula and put them higher, and DFT didn't calculate them, so one may still be lower.", "Without spin–orbit coupling, a wide gap in r²SCAN of an oxide of Bi is typically within about 10% of the measured edge of absorption."]}, "run_times": {"this_property": ["r²SCAN single point (22 atoms, 36 k-points): 19 s on 4 vCPUs (AMD EPYC).", "HSE06 single point with band energies (22 atoms, 18 k-points, bands at 5 k-points): 29 s on 16 vCPUs (AMD EPYC).", "r²SCAN+SOC single point with band energies (22 atoms, 36 k-points, with a search for the band edges over many further k-points): 27 s on 16 vCPUs (AMD EPYC).", "r²SCAN+SOC single point with independent-particle optics (22 atoms, 48 k-points, 384-point k-mesh for the optics, 158 empty bands): 2.2 h on 16 vCPUs (AMD EPYC).", "r²SCAN single point with independent-particle optics, 2 runs (22 atoms, 79 empty bands): 3.2 min (48 k-points, 384-point k-mesh for the optics) and 4.5 min (60 k-points) on 16 vCPUs.", "Together these used 38 vCPU-hours."]}}